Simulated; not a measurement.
{"formula": "PbSn3Br8", "space_group": "R-3m", "property": "effective masses", "method": {"name": "r²SCAN+rVV10 without spin–orbit coupling or phonons, as the bare bands' conductivity masses, averaged over each edge's carriers at 300 K", "program": "The DFT code and BoltzTraP2 26.3.1", "known_error": "Without spin–orbit coupling, masses in compounds of Tl, Pb, Bi, Po or At can be far off, and in our tests on two lead chalcogenides were about four times the measured ones or more."}, "notes": ["A carrier's mass is the harmonic mean over directions.", "The distance to the next band is the least at one k-point, among the states within 0.1 eV of the edge.", "Spin–orbit coupling on its heavy atoms can change the masses markedly.", "Coordinates of k are in the reciprocal axes of the conventional cell.", "The remaining notes are on the crystal's structure and ground state.", "Without spin–orbit coupling, the gap in r²SCAN+rVV10 of a halide of Tl or Pb is typically about 10% too narrow.", "With spin–orbit coupling a gap in r²SCAN+rVV10 is usually too narrow, so it needn't be nearer the real one than the gap without."], "structure": {"cell": {"a": 8.688, "c": 18.84}, "sites": [["Pb", "3a", 0, 0, 0], ["Sn", "9e", 0.5, 0, 0], ["Br", "6c", 0, 0, 0.2457], ["Br", "18h", 0.1645, 0.8355, 0.5786]], "relaxed_in": "r²SCAN+rVV10", "starting_structure": "a calculated one from the Alexandria database"}, "values": {"electron_mass_mₑ": 0.48, "electron_masses_by_direction_mₑ": {"in the ab plane": 0.34, "along c": 2.5}, "electron_density_of_states_mass_mₑ": 0.62, "effective_density_of_conduction_states_at_300_K_per_cm3": 1.2e+19, "conduction_bottom_at": "zone-boundary point k = (0, 0, 1.5)", "distance_to_the_next_conduction_band_eV": 0.85, "hole_mass_mₑ": 1.4, "hole_masses_by_direction_mₑ": {"in the ab plane": 1.4, "along c": 1.5}, "hole_density_of_states_mass_mₑ": 3.7, "effective_density_of_valence_states_at_300_K_per_cm3": 1.8e+20, "valence_top_at": "zone-boundary point k = (0, 0.5, 1)", "distance_to_the_next_valence_band_eV": 0.06}, "ground_state": {"method": "r²SCAN+rVV10", "program": "dft", "energy_above_hull_meV_per_atom": 50, "magnetic_order": "none"}, "run_times": {"this_property": ["r²SCAN+rVV10 single point with band energies (12 atoms, 3×3×3 k-mesh, bands at 19 k-points): 7 s on 4 vCPUs (AMD EPYC).", "r²SCAN+rVV10 single point with band energies, 5 runs (12 atoms, 3×3×3 k-mesh): from 9 s (bands at 39 k-points) to 23 s (bands at 320 k-points) on 16 vCPUs, summing to 80 s.", "BoltzTraP2, band interpolation and Boltzmann transport (12 atoms, 4 bands, 407 irreducible k-points): 8 s on 4 vCPUs (AMD EPYC).", "Together these used 22 vCPU-minutes."]}}